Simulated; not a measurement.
{"formula": "Zr2CoAs", "space_group": "P2_1/m", "property": "Bader charges", "method": {"name": "r²SCAN, with Bader's analysis of the density", "program": "our DFT code", "known_error": "In our tests on over 100 crystals, our DFT code's and VASP's mean charges of an element differed by 0.01 e in the median, and by about 0.3 e at most, in perchlorates, where our DFT code's match a calculation with all the electrons."}, "notes": ["A Bader charge is not an oxidation state: in a salt it's usually smaller, and in an alloy it also counts how the atoms share the space.", "Our own script averages the atoms' charges, and gives any maximum of the density on a bond between two like atoms of a non-metal or metalloid to those atoms.", "Electrons between the atoms, as in an electride, count as an atom's unless the density has a maximum there.", "The remaining notes are on the crystal's structure and ground state.", "r²SCAN puts the magnetic metals Cr, Fe and Co too low in energy beside many of their compounds, so one that has been made can seem unstable, most of all where that element is among its competing phases.", "r²SCAN can give a metal moments that are too large, or that the real one lacks, and can choose the wrong order."], "values": {"mean_charges_e": {"Zr": 1.47, "Co": -1.39, "As": -1.54}, "mean_basin_volumes_Å3": {"Zr": 14.9, "Co": 18.6, "As": 22.5}}, "structure": {"cell": {"a": 5.346, "b": 3.709, "c": 7.59, "beta": 109.58}, "sites": [["Zr", "2e", 0.1948, 0.25, 0.415], ["Zr", "2e", 0.7332, 0.25, 0.9397], ["Co", "2e", 0.1271, 0.25, 0.7906], ["As", "2e", 0.6313, 0.25, 0.2902]], "relaxed_in": "r²SCAN", "starting_structure": "a calculated one, made by putting other elements into a structure from the Materials Project or the Crystallography Open Database and relaxing it with the learned potential PET-OMat"}, "ground_state": {"method": "r²SCAN", "program": "our DFT code", "energy_above_hull_meV_per_atom": 22, "magnetic_order": "antiferromagnetic"}, "run_times": {"this_property": ["Our DFT code, r²SCAN single point with Bader charges (16 atoms, 336 k-points, spin-polarised): 1.9 min on 16 vCPUs (AMD EPYC)."]}}